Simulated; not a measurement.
{"material": "amorphous Si₆₄Ge₃₆ oxide", "family": "silicate glasses and oxynitrides", "design": {"base": "Si", "second": "Ge", "second_percent": 36, "third": null, "third_percent": 0, "fourth": null, "fourth_percent": 0, "nitrogen": 0}, "nominal_atomic_percent": {"Ge": 12.0, "O": 66.67, "Si": 21.33}, "method": "One cell of this glass, which learned potentials quenched from the melt and DFT then relaxed. One cell's values scatter about the glass's. Springs kept the hot anions from pairing. So fast a quench leaves more disorder than a real glass has, and the composition may really crystallise or unmix. VASP then calculated the cells in r²SCAN+rVV10 at one k-point, without spin. A cell counts as relaxed if no force is over 0.15 eV/Å. A learned potential proposes how the ions follow a strain or a field, and directions in which it slides are pinned. That can leave one cell's modulus a fifth too high. The moduli are Voigt's averages, an upper bound. Neighbours are counted within 1.32 times the cation's usual distance to its three nearest anions, and their means are over the cations. The mean bond length averages each kind of bond's median. The formation energy is from the elements' crystals and molecules, whose runs had their own cutoff and k-meshes, with no correction. The electrons' responses are plain r²SCAN's. The spectrum is of independent electrons on a finer mesh, with the empty bands raised by HSE06's shift. Tauc's line is fitted where α is 30,000 to 200,000 per cm, and no gap is given where it ends well below the cells' lowest transitions. The index is at 633 nm, from ε∞ in a finite field, with that spectrum's dispersion.", "check_against_measurements": {"summary": "Against measurements on dense films and bulk glasses of oxides and oxynitrides, this method's mean error, and its root-mean-square error in a change, were: density 1% low and 5% (45 cases); Young's modulus 18% low and 21% (29 cases); index 1% high and 3% (34 cases); dielectric constant κ 3% low and 37% (76 cases); Tauc gap 13% low and 23% (31 cases, and 1 with no value). Over amorphous materials of all sorts, they were 1% high and 2% for 50 bond lengths, and 1% high and 13% for 53 coordination numbers. No formation energy or thermal conductivity was compared.", "properties": {"density": {"bar": "met", "least_change_taken_as_resolved": "12%"}, "Young's modulus": {"bar": "missed, with an error in a change of 21% (23% among films), against a bar of 11% and 64% for predicting no change", "least_change_taken_as_resolved": "26%"}, "refractive index": {"bar": "missed, with an error in a change of 4.1% among films, against a bar of 3.5% and 19% for predicting no change", "least_change_taken_as_resolved": "7%"}, "dielectric constant κ": {"bar": "missed, with an error in a change of 37% (45% among films), against a bar of 15% and 90% for predicting no change", "least_change_taken_as_resolved": "57%"}, "Tauc gap": {"bar": "missed, with an error in a change of 23%, against a bar of 9% and 39% for predicting no change", "least_change_taken_as_resolved": "26%"}, "mean bond length": {"bar": "missed, with an error in a change of 2.7% among films, against a bar of 2% and 22% for predicting no change", "least_change_taken_as_resolved": "4%"}, "mean coordination number": {"bar": "missed, with an error in a change of 13% (15% among films), against a bar of 10% and 69% for predicting no change", "least_change_taken_as_resolved": "17%"}}}, "atoms_in_the_cell": {"Ge": 12, "O": 66, "Si": 21}, "density_g_per_cm3": 2.77, "youngs_modulus_gpa": 61.739, "mean_coordination": 4.0, "mean_bond_length_angstrom": 1.666, "formation_energy_ev_per_atom": -2.518, "static_dielectric_constant": 4.231, "refractive_index": 1.514, "tauc_gap_ev": 6.318, "bulk_modulus_gpa": 36.187, "shear_modulus_gpa": 25.393, "electronic_dielectric_constant": 2.263, "hse06_gap_between_levels_at_gamma_ev": 6.121, "failures": [], "structure_from_the_learned_potential": {"cubic_cell_side_angstrom": 11.523, "positions_angstrom": {"Ge": [[3.527, 5.633, 1.907], [10.876, 1.385, 7.277], [4.789, 0.598, 7.925], [11.297, 5.664, 4.757], [6.399, 8.085, 9.654], [2.575, 9.525, 6.171], [9.9, 7.837, 6.623], [2.156, 9.875, 1.103], [10.619, 1.421, 2.892], [7.814, 5.873, 5.62], [2.785, 6.603, 4.697], [4.483, 3.345, 9.079]], "O": [[3.586, 5.92, 6.075], [3.004, 11.134, 1.93], [10.513, 0.592, 8.77], [0.608, 6.03, 10.465], [9.603, 2.427, 3.885], [2.803, 2.897, 8.9], [4.791, 3.569, 5.493], [10.553, 8.64, 8.008], [0.408, 10.138, 1.32], [5.302, 9.289, 10.238], [3.103, 2.139, 4.074], [2.237, 10.923, 5.163], [0.547, 0.964, 3.749], [2.346, 3.29, 6.32], [9.842, 11.49, 2.356], [9.06, 9.057, 5.686], [1.948, 8.583, 2.317], [10.93, 4.147, 5.525], [8.784, 6.823, 1.318], [7.935, 8.024, 10.482], [8.79, 6.506, 6.95], [2.229, 8.167, 5.158], [3.169, 6.148, 9.88], [4.578, 6.22, 0.653], [1.941, 5.642, 1.219], [7.652, 11.126, 1.166], [10.908, 5.426, 1.122], [6.837, 8.618, 1.259], [0.278, 10.097, 9.784], [1.407, 9.838, 7.421], [11.231, 7.082, 5.771], [7.804, 7.147, 4.395], [4.155, 9.313, 6.856], [2.176, 2.18, 1.49], [9.521, 2.211, 6.54], [4.762, 4.147, 10.589], [4.852, 4.579, 7.917], [10.041, 5.693, 3.522], [0.125, 9.89, 4.025], [5.775, 6.491, 9.856], [7.788, 9.662, 3.424], [10.951, 7.822, 2.5], [11.071, 2.276, 1.461], [3.898, 4.019, 2.404], [4.75, 11.47, 0.004], [0.752, 0.993, 10.933], [9.877, 0.017, 11.152], [3.976, 1.21, 6.495], [1.476, 5.08, 8.133], [5.467, 10.589, 2.453], [4.678, 1.589, 2.071], [5.469, 1.931, 8.834], [6.156, 5.816, 6.046], [2.854, 9.66, 11.051], [1.388, 7.727, 8.774], [8.27, 4.228, 5.266], [3.798, 11.201, 9.06], [6.044, 11.033, 7.397], [1.413, 5.629, 4.176], [6.394, 9.162, 5.503], [11.366, 0.169, 6.109], [9.371, 9.28, 0.802], [0.883, 3.634, 11.29], [3.836, 6.617, 3.306], [6.523, 8.461, 7.96], [0.407, 2.625, 7.891]], "Si": [[0.682, 11.248, 4.783], [7.764, 8.747, 4.747], [3.557, 2.502, 5.577], [4.523, 0.069, 1.604], [4.855, 4.949, 6.352], [0.723, 5.158, 0.288], [1.675, 6.23, 9.278], [9.577, 3.255, 5.286], [3.407, 2.498, 2.509], [1.739, 3.501, 7.81], [4.186, 10.417, 10.433], [10.159, 6.462, 2.093], [5.769, 9.487, 6.943], [6.915, 10.009, 2.099], [11.157, 0.043, 10.157], [9.259, 10.899, 0.961], [0.389, 9.09, 2.633], [8.231, 8.144, 0.559], [4.558, 5.775, 10.62], [0.869, 2.203, 0.522], [0.517, 9.07, 8.53]]}}, "structure_relaxed_by_dft": {"cubic_cell_side_angstrom": 11.47, "positions_angstrom": {"Ge": [[3.529, 5.637, 1.911], [10.812, 1.371, 7.244], [4.781, 0.593, 7.891], [11.25, 5.62, 4.753], [6.396, 8.033, 9.577], [2.569, 9.512, 6.147], [9.86, 7.81, 6.599], [2.131, 9.803, 1.089], [10.569, 1.426, 2.864], [7.765, 5.852, 5.594], [2.769, 6.59, 4.692], [4.467, 3.321, 9.068]], "O": [[3.54, 5.901, 6.083], [2.96, 11.082, 1.91], [10.471, 0.538, 8.717], [0.609, 6.065, 10.43], [9.557, 2.419, 3.867], [2.789, 2.86, 8.876], [4.764, 3.566, 5.474], [10.508, 8.614, 7.987], [0.386, 10.081, 1.32], [5.293, 9.24, 10.144], [3.085, 2.131, 4.049], [2.249, 10.9, 5.118], [0.566, 0.967, 3.688], [2.317, 3.261, 6.298], [9.77, 11.448, 2.352], [9.024, 9.026, 5.652], [1.933, 8.511, 2.31], [10.877, 4.107, 5.529], [8.724, 6.771, 1.32], [7.929, 7.975, 10.413], [8.752, 6.473, 6.924], [2.2, 8.153, 5.141], [3.167, 6.126, 9.838], [4.578, 6.236, 0.66], [1.943, 5.635, 1.22], [7.593, 11.07, 1.13], [10.86, 5.392, 1.134], [6.783, 8.566, 1.221], [0.302, 10.034, 9.778], [1.398, 9.844, 7.391], [11.196, 7.047, 5.758], [7.771, 7.112, 4.354], [4.143, 9.269, 6.84], [2.178, 2.19, 1.464], [9.441, 2.186, 6.526], [4.731, 4.124, 10.584], [4.823, 4.558, 7.907], [9.977, 5.634, 3.532], [0.121, 9.841, 4.019], [5.775, 6.441, 9.801], [7.77, 9.613, 3.372], [10.876, 7.769, 2.523], [11.018, 2.284, 1.432], [3.9, 4.02, 2.4], [4.723, 11.397, 11.468], [0.765, 0.994, 10.873], [9.834, 0.019, 11.103], [3.963, 1.199, 6.464], [1.462, 5.051, 8.113], [5.418, 10.52, 2.45], [4.663, 1.58, 2.055], [5.468, 1.918, 8.809], [6.109, 5.826, 6.034], [2.847, 9.569, 10.992], [1.419, 7.705, 8.69], [8.205, 4.201, 5.254], [3.761, 11.151, 9.01], [6.044, 10.98, 7.369], [1.416, 5.592, 4.154], [6.359, 9.136, 5.439], [11.31, 0.189, 6.051], [9.322, 9.229, 0.805], [0.894, 3.643, 11.209], [3.846, 6.613, 3.318], [6.526, 8.4, 7.883], [0.38, 2.609, 7.885]], "Si": [[0.691, 11.21, 4.739], [7.736, 8.713, 4.703], [3.538, 2.491, 5.552], [4.485, 0.058, 1.595], [4.821, 4.94, 6.345], [0.725, 5.16, 0.285], [1.677, 6.218, 9.231], [9.511, 3.232, 5.276], [3.4, 2.5, 2.493], [1.721, 3.474, 7.792], [4.161, 10.348, 10.369], [10.092, 6.41, 2.106], [5.759, 9.442, 6.893], [6.864, 9.952, 2.072], [11.117, 0.032, 10.117], [9.205, 10.849, 0.955], [0.378, 9.03, 2.634], [8.19, 8.09, 0.547], [4.552, 5.755, 10.584], [0.874, 2.215, 0.498], [0.53, 9.044, 8.496]]}}, "run_times": ["melt and quench on the learned potential PET-MAD-S 1.6 (with VASP's single points, to correct its pressure), 4 runs (99 atoms): 6,201 to 7,591 s each on 4 vCPUs (AMD EPYC).", "r²SCAN+rVV10 relaxation in VASP, 6 runs (99 to 102 atoms): 519 to 1,653 s each on 16 vCPUs (AMD EPYC, Intel Xeon).", "r²SCAN response to a field in VASP, 4 runs (99 to 102 atoms): 1,410 to 2,679 s each on 16 vCPUs (AMD EPYC).", "r²SCAN+rVV10 force constants in VASP, 4 runs (99 to 102 atoms): 1,139 to 3,195 s each on 16 vCPUs (AMD EPYC, Intel Xeon).", "r²SCAN+rVV10 elastic constants in VASP, 6 runs (99 to 102 atoms): 1,441 to 4,283 s each on 16 vCPUs (AMD EPYC, Intel Xeon).", "HSE06 levels in VASP, 4 runs (99 to 102 atoms): 247 to 324 s each on 16 vCPUs (AMD EPYC).", "r²SCAN optical spectrum in VASP, 4 runs (99 to 102 atoms): 504 to 1,074 s each on 16 vCPUs (AMD EPYC).", "melt and quench on the learned potential PET-MAD-S 1.6, 2 runs (102 atoms): 4,844 to 5,424 s each on 4 vCPUs (Intel Xeon)."]}